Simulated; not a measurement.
{"formula": "Li2MnHf2Se6", "space_group": "C2/m", "property": "magnetic ordering temperature, exchange couplings and magnons", "method": {"name": "r²SCAN fit to collinear orders' energies, with a classical Monte Carlo", "program": "The DFT code and UppASD 6.0.2", "known_error": "On insulators in our tests, it came within a quarter of the measured ordering temperature for 8 of 17, and was mostly too high."}, "notes": ["These values belong to the calculated collinear order, which may well not be the real one, and another order would have others.", "The couplings are from the energies of collinear orders, with the relaxed crystal held. 10 runs were made, in cells of up to 22 atoms. The k-meshes have 18 to 24 points.", "The model leaves out anisotropy, which can hold a collinear order against a small gain.", "The Curie–Weiss temperature is much rougher than an ordering temperature, and can have the wrong sign where couplings compete.", "A coupling's neighbours are the number of such pairs that an atom of its first site has, on average.", "With the same couplings, quantum spins S would have mean-field and Curie–Weiss temperatures (S + 1)/S times as large as these classical ones.", "For Cr, Mn, Fe and Ni, r²SCAN's couplings are about 1.2 to 2.2 times too strong (judging by Alaei et al., arXiv:2504.15764). Classical spins order too low, which partly hides that in the temperature.", "The values leave out spin–orbit coupling.", "The remaining notes are on the crystal's structure and ground state.", "r²SCAN can choose the wrong magnetic order, or give one to a crystal that really has none."], "caution": "Some of these results are doubtful; see the notes after them.", "structure": {"cell": {"a": 6.575, "b": 11.53, "c": 6.821, "beta": 108.74}, "sites": [["Li", "4g", 0, 0.1675, 0], ["Mn", "2c", 0, 0, 0.5], ["Hf", "4h", 0, 0.3339, 0.5], ["Se", "4i", 0.2569, 0, 0.2631], ["Se", "8j", 0.2488, 0.1713, 0.7392]], "relaxed_in": "r²SCAN", "starting_structure": "a calculated one from the Alexandria database"}, "values": {"neel_temperature_K": null, "mean_field_temperature_K": null, "curie_weiss_temperature_K": -26, "model_keeps_the_order": false, "magnon_bandwidth_meV": null, "mean_spins_with_what_they_induce_μB": {"Mn": 5.0}, "chief_couplings": [{"pair": "Mn–Mn", "distance_Å": 6.58, "neighbours": 2, "spins": "opposed", "J_meV": -1.19}, {"pair": "Mn–Mn", "distance_Å": 6.64, "neighbours": 4, "spins": "half opposed", "J_meV": -0.97}, {"pair": "Mn–Mn", "distance_Å": 6.82, "neighbours": 2, "spins": "opposed", "J_meV": -0.05}, {"pair": "Mn–Mn", "distance_Å": 7.81, "neighbours": 2, "spins": "parallel", "J_meV": -0.15}, {"pair": "Mn–Mn", "distance_Å": 8.73, "neighbours": 4, "spins": "half opposed", "J_meV": -0.03}]}, "ground_state": {"method": "r²SCAN", "program": "dft", "energy_above_hull_meV_per_atom": 15, "magnetic_order": "antiferromagnetic"}, "notes_on_the_results": {"notes": ["They are fitted to E = −Σ J e·e over pairs of unit vectors, so a positive J favours parallel spins. There are 5 couplings, out to 8.7 Å, which take in those of longer bonds. They have as many terms as there are energies, so nothing tests the fit. One of the orders lies 0.20 meV per spin below the calculated order.", "All of one atom's couplings add up to: Mn +2.18 meV. In such a sum each counts as positive where it favours this order. In the model, parallel spins lie 4.5 meV per spin above this order, with the structure held.", "Cooled in UppASD, the model ends in a spiral or canted state, 0.59 meV per spin below this order. That gain is 35.0% of the cooled state's energy. In that state the Mn–Mn pairs at 6.64 Å that are parallel in this order have a mean cosine of −0.38, and the Mn–Mn pairs at 6.64 Å that are opposed in this order have a mean cosine of −0.44.", "In a classical Monte Carlo (UppASD) the cooled state orders at 5.4 K, against 13 K in mean field. Since that state isn't the collinear order that was calculated, neither of its temperatures is given as a value.", "The remaining notes are on the crystal's structure and ground state.", "Without a U, the gap in r²SCAN of a compound with moments on an open d shell can be several times too narrow."]}, "run_times": {"this_property": ["r²SCAN single point, 8 runs (22 atoms, spin-polarised): from 13 s (18 k-points) to 26 s (24 k-points) on 16 vCPUs (Intel Xeon), summing to 2.5 min.", "r²SCAN single point, 2 runs (22 atoms, 18 k-points, spin-polarised): 40 to 43 s each on 4 vCPUs (Intel Xeon).", "UppASD, classical Heisenberg Monte Carlo temperature scan with the model's ground state (2 spins and 14 couplings per cell, supercells of some thousands of spins): 82 s on 16 vCPUs (AMD EPYC).", "Together these used 67 vCPU-minutes."]}}